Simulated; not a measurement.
{"formula": "Ca2Ir2In3Al", "space_group": "Cm", "property": "electric field gradients and quadrupole couplings", "method": {"name": "r²SCAN", "program": "dft", "known_error": "These runs use's own PAW data, which differ from the ground state's."}, "notes": ["The gradients are for atoms at rest. Vzz is the tensor's principal value of largest size. A coupling is the size of eQVzz/h, for the isotope's tabulated quadrupole moment Q (Stone, IAEA, INDC(NDS)-0833, 2021). A site's number counts its element's sites in the structure's order.", "Spin–orbit coupling is left out, which can move the gradients at and beside Ir and In. In our tests it moved some heavy elements' by next to nothing, and Bi's in Bi₂Se₃ by over half."], "caution": "Some of these results are doubtful; see the notes after them.", "values": {"sites": {"Ca1": {"Vzz_1e21_V_per_m2": -3.93, "asymmetry": 0.74, "isotope": "43Ca", "quadrupole_coupling_size_MHz": 3.88, "highest_NQR_line_MHz": 0.782}, "Ca2": {"Vzz_1e21_V_per_m2": 3.51, "asymmetry": 0.89, "isotope": "43Ca", "quadrupole_coupling_size_MHz": 3.46, "highest_NQR_line_MHz": 0.679}, "Ir1": {"Vzz_1e21_V_per_m2": 9.8, "asymmetry": 0.74, "Vzz_axis": "at 77° to its shortest bond (to Al)", "isotope": "191Ir", "quadrupole_coupling_size_MHz": 193, "highest_NQR_line_MHz": 105}, "Ir2": {"Vzz_1e21_V_per_m2": -9.85, "asymmetry": 0.45, "Vzz_axis": "at 32° to its shortest bond (to Al)", "isotope": "191Ir", "quadrupole_coupling_size_MHz": 194, "highest_NQR_line_MHz": 100}, "In1": {"Vzz_1e21_V_per_m2": 8.13, "asymmetry": 0.75, "isotope": "115In", "quadrupole_coupling_size_MHz": 152, "highest_NQR_line_MHz": 24.1}, "In2": {"Vzz_1e21_V_per_m2": 7.38, "asymmetry": 0.36, "isotope": "115In", "quadrupole_coupling_size_MHz": 138, "highest_NQR_line_MHz": 22.7}, "In3": {"Vzz_1e21_V_per_m2": -9.52, "asymmetry": 0.88, "isotope": "115In", "quadrupole_coupling_size_MHz": 178, "highest_NQR_line_MHz": 27.7}, "Al": {"Vzz_1e21_V_per_m2": 3.18, "asymmetry": 0.05, "isotope": "27Al", "quadrupole_coupling_size_MHz": 11.3, "highest_NQR_line_MHz": 3.38}}}, "structure": {"cell": {"a": 10.558, "b": 4.201, "c": 7.814, "beta": 90.38}, "sites": [["Ca", "2a", 0, 0, 0], ["Ca", "2a", 0.1275, 0, 0.5202], ["Ir", "2a", 0.2745, 0, 0.9866], ["Ir", "2a", 0.8372, 0, 0.5115], ["In", "2a", 0.4091, 0, 0.3017], ["In", "2a", 0.4213, 0, 0.7027], ["In", "2a", 0.7042, 0, 0.2014], ["Al", "2a", 0.7317, 0, 0.8108]], "relaxed_in": "r²SCAN", "starting_structure": "a calculated one from the Open Quantum Materials Database"}, "ground_state": {"method": "r²SCAN", "program": "dft", "energy_above_hull_meV_per_atom": 99, "magnetic_order": "none"}, "notes_on_the_results": {"notes": ["By Löwdin's projections in the DFT code, Ir1's d orbitals hold 8.30 electrons, and dxy + dx²−y² − (dxz + dyz)/2 − dz² is −0.11, with z along the axis of Vzz; Ir2's d orbitals hold 8.30 electrons, and dxy + dx²−y² − (dxz + dyz)/2 − dz² is +0.09, with z along the axis of Vzz. These counts move charge from anions to cations, so they compare only between sites with like neighbours, and to about 0.03 electron. A positive imbalance makes Vzz more positive, but uneven p orbitals, which aren't counted, often outweigh it.", "The gradient at Ir1 and Ir2 is less sure than the known error says.", "At Ca1, Ca2, In1, In2, In3 and Al, a coarser mesh of k-points may change the gradient by up to a quarter, or by 0.04 × 10²¹ V/m² where it is small.", "Where the asymmetry is near 1, Vzz's sign and axis say little."]}, "run_times": {"this_property": ["r²SCAN single point with electric field gradients (8 atoms, 2,240 k-points): 40 s on 16 vCPUs (Intel Xeon).", "r²SCAN single point with electric field gradients on a coarser k-mesh as a check (8 atoms, 1,024 k-points): 2.6 min on 4 vCPUs (Intel Xeon).", "r²SCAN single point (8 atoms, 540 k-points): 18 s on 16 vCPUs (AMD EPYC).", "Together these used 26 vCPU-minutes."]}}